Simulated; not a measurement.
{"formula": "MnTi2O5", "space_group": "Cmcm", "property": "electronic permittivity and Born charges", "method": {"name": "HSE06 perturbation theory, with the ions held, on the structure from r²SCAN+U (U = 1.7 eV on Mn and 1.4 eV on Ti), in its magnetic order and averaged over that order's domains", "program": "dft", "known_error": "In our tests of HSE06 on 15 magnetic insulators, beside four in which it gave no value or didn't finish, the electronic permittivity was typically 6% from the measured one, and no crystal's mean error was much over 10%, except in two compounds of Eu, whose values were 20 and 51% too high."}, "notes": ["The indices and the reflectance, at normal incidence, hold well below the gap and above the vibrations, and the polarisability is by Clausius and Mossotti's relation. A single permittivity is a mean over directions, and the single index and the reflectance follow from the mean electronic permittivity. The principal indices are listed lowest first, and the birefringence is their spread.", "Tensors have x along a and y in the plane of a and b, and a Born tensor is that of the atom at its site's listed position, with a row for each direction of the field. An element's sites are numbered in the structure's order.", "The structure's stability wasn't tested in HSE06.", "The remaining notes are on the crystal's structure and ground state.", "In our tests on oxides of divalent Mn or Ni, the gap in r²SCAN with a U was mostly too narrow, by up to 1.8 eV.", "r²SCAN+U can choose the wrong magnetic order, or give one to a crystal that really has none."], "structure": {"cell": {"a": 3.725, "b": 9.916, "c": 10.263}, "sites": [["Mn", "4c", 0, 0.1916, 0.25], ["Ti", "8f", 0, 0.1319, 0.5664], ["O", "4c", 0, 0.7959, 0.25], ["O", "8f", 0, 0.0456, 0.1094], ["O", "8f", 0, 0.3139, 0.0575]], "relaxed_in": "r²SCAN+U (U = 1.7 eV on Mn and 1.4 eV on Ti)", "starting_structure": "a calculated one from the Open Quantum Materials Database"}, "values": {"electronic_permittivity": 4.81, "refractive_index": 2.19, "principal_refractive_indices": [2.145, 2.175, 2.259], "birefringence": 0.114, "reflectance_below_the_gap": 0.14, "electronic_polarisability_Å3_per_formula_unit": 12.7, "electronic_permittivity_tensor": [[4.73, 0, 0], [0, 5.1, 0], [0, 0, 4.6]], "born_charges_e": [{"site": "Mn", "mean": 2.44, "tensor": [[2.06, 0, 0], [0, 2.53, 0], [0, 0, 2.73]]}, {"site": "Ti", "mean": 5.28, "tensor": [[5.73, 0, 0], [0, 5.41, 0.54], [0, 0.87, 4.7]]}, {"site": "O1", "mean": -2.68, "tensor": [[-2.11, 0, 0], [0, -1.82, 0], [0, 0, -4.13]]}, {"site": "O2", "mean": -2.26, "tensor": [[-0.93, 0, 0], [0, -3.52, 0.2], [0, 0.26, -2.33]]}, {"site": "O3", "mean": -2.9, "tensor": [[-4.77, 0, 0], [0, -2.24, -0.25], [0, -0.21, -1.67]]}]}, "ground_state": {"method": "r²SCAN+U", "program": "dft", "energy_above_hull_meV_per_atom": 16, "magnetic_order": "antiferromagnetic"}, "run_times": {"this_property": ["HSE06 single point (32 atoms, 12 k-points, spin-polarised): 84 s on 16 vCPUs (Intel Xeon).", "HSE06 DFPT permittivity and Born charges with their ground state (32 atoms, 12 k-points, further k-points of its own for the field's response, spin-polarised): 5.3 min on 32 vCPUs (Intel Xeon).", "Together these used 3.2 vCPU-hours."]}}